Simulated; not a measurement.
{"formula": "ZnO", "space_group": "P6_3mc", "property": "spin–orbit splittings at the band edges", "method": {"name": "r²SCAN with spin–orbit coupling", "program": "dft", "known_error": "In our tests on 11 semiconductors with no atom heavier than tellurium, r²SCAN's split-off energies were typically 5% under the measured ones (in Carrier and Wei, arXiv:cond-mat/0403409), while its gaps are usually too narrow, and its spin splittings have had only one test against measurement (Sakano et al., arXiv:1205.3005)."}, "notes": ["The bands, and so the gap, were made self-consistent with spin–orbit coupling, with no atom moved.", "The remaining notes are on the crystal's structure and ground state.", "The gap of an oxide of Zn, Cd, In or tetravalent Sn in r²SCAN is often half the real one."], "structure": {"cell": {"a": 3.236, "c": 5.21}, "sites": [["Zn", "2b", "1/3", "2/3", 0], ["O", "2b", "1/3", "2/3", 0.3798]], "relaxed_in": "r²SCAN", "starting_structure": "a measured one from the Crystallography Open Database"}, "values": {"r²SCAN_gap_without_the_coupling_eV": 1.24, "r²SCAN_gap_with_the_coupling_eV": 1.22, "valence_top_at": "Γ", "conduction_bottom_at": "Γ", "valence_spin_splitting_meV": 0, "valence_spin_splitting_coefficient_α_eV_Å": "under 0.05", "conduction_spin_splitting_meV": 0, "conduction_spin_splitting_coefficient_α_eV_Å": "under 0.05"}, "measured": ["The measured band gap is 3.44 eV, at an unstated temperature, by polarised photoreflectance, on a single crystal, taken here to be of the form with space group P6_3mc (quoted by Pedesseau et al., arXiv:1612.05575, 2016).", "A measured gap includes the effects of vibrations and of spin–orbit coupling, which usually narrow it, and an optical one is lower again by the exciton's binding. Where the gap is indirect, a value that isn't said to be direct or indirect may be the lowest direct gap.", "Measured: band gap 3.4 eV (298 K).", "Measured: band gap 3.2 eV (wurtzite).", "Measured: band gap 3.44 eV (0 K)."], "ground_state": {"method": "r²SCAN", "program": "dft", "energy_above_hull_meV_per_atom": 0, "magnetic_order": "none"}, "notes_on_the_results": {"notes": ["Without the coupling, the valence edge at Γ has three levels within 97 meV. With it, the second pair of levels there lies 35 meV lower than the first, and the third 118 meV lower. The closest fit to one threefold level has a split-off energy of 45 meV, with the reverse of the coupling's sign in p orbitals. That doesn't count as a value, since unrelated levels can fit so small an energy by chance.", "Without the coupling, the conduction edge isn't a threefold level that lies clear of the other bands, so it gets no split-off energy.", "Spins at the valence edge: the band's two branches lie within 1 meV of each other. Near Γ they have no splitting that is linear in k, or one with a coefficient under 0.05 eV Å.", "Spins at the conduction edge: the band's two branches lie within 1 meV of each other. Near Γ they have no splitting that is linear in k, or one with a coefficient under 0.05 eV Å."]}, "run_times": {"this_property": ["r²SCAN+SOC single point with band energies (4 atoms, 245 k-points, with a search for the band edges): 21 s on 4 vCPUs (Intel Xeon)."]}}